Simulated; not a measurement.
{"formula": "K(H2SeO3)(HSeO3)", "space_group": "P2_1/c", "property": "electric field gradients and quadrupole couplings", "method": {"name": "r²SCAN+rVV10", "program": "dft", "known_error": "In our tests on 74 crystals, 83 quadrupole couplings of various elements lay typically 10% from the measured ones, and within 25% four times in five, though small ones can be far off."}, "notes": ["The gradients are for atoms at rest. Vzz is the tensor's principal value of largest size. A coupling is the size of eQVzz/h, for the isotope's tabulated quadrupole moment Q (Stone, IAEA, INDC(NDS)-0833, 2021). A site's number counts its element's sites in the structure's order.", "Our tests had no ²H. Where water or a CH₃, NH₃ or NH₄ group turns, a measured coupling is an average, and can be far smaller.", "The remaining notes are on the crystal's structure and ground state.", "The gap in r²SCAN+rVV10 is typically 20 to 30% too narrow, by our tests."], "caution": "Some of these results are doubtful; see the notes after them.", "values": {"sites": {"K": {"Vzz_1e21_V_per_m2": -1.43, "asymmetry": 0.26, "Vzz_axis": "towards a neighbouring O", "isotope": "39K", "quadrupole_coupling_size_MHz": 2.09, "highest_NQR_line_MHz": 1.05}, "H1": {"Vzz_1e21_V_per_m2": 1.96, "asymmetry": 0.21, "isotope": "2H", "quadrupole_coupling_size_MHz": 0.135, "highest_NQR_line_MHz": 0.109}, "H2": {"Vzz_1e21_V_per_m2": 2.07, "asymmetry": 0.17, "isotope": "2H", "quadrupole_coupling_size_MHz": 0.143, "highest_NQR_line_MHz": 0.113}, "H3": {"Vzz_1e21_V_per_m2": 2.73, "asymmetry": 0.17, "isotope": "2H", "quadrupole_coupling_size_MHz": 0.189, "highest_NQR_line_MHz": 0.15}, "Se1": {"Vzz_1e21_V_per_m2": -38.9, "asymmetry": 0.36}, "Se2": {"Vzz_1e21_V_per_m2": -40.5, "asymmetry": 0.21}, "O1": {"Vzz_1e21_V_per_m2": 14.1, "asymmetry": 0.24, "isotope": "17O", "quadrupole_coupling_size_MHz": 8.7, "highest_NQR_line_MHz": 2.58}, "O2": {"Vzz_1e21_V_per_m2": 13.1, "asymmetry": 0.79, "isotope": "17O", "quadrupole_coupling_size_MHz": 8.13, "highest_NQR_line_MHz": 2.23}, "O3": {"Vzz_1e21_V_per_m2": -12.8, "asymmetry": 0.97, "isotope": "17O", "quadrupole_coupling_size_MHz": 7.92, "highest_NQR_line_MHz": 2.1}, "O4": {"Vzz_1e21_V_per_m2": 13.4, "asymmetry": 0.32, "isotope": "17O", "quadrupole_coupling_size_MHz": 8.29, "highest_NQR_line_MHz": 2.44}, "O5": {"Vzz_1e21_V_per_m2": -12.9, "asymmetry": 0.94, "isotope": "17O", "quadrupole_coupling_size_MHz": 8.0, "highest_NQR_line_MHz": 2.14}, "O6": {"Vzz_1e21_V_per_m2": 14.5, "asymmetry": 0.25, "isotope": "17O", "quadrupole_coupling_size_MHz": 9.0, "highest_NQR_line_MHz": 2.67}}}, "structure": {"cell": {"a": 6.2, "b": 16.084, "c": 6.076, "beta": 91.46}, "sites": [["K", "4e", 0.2518, -0.0003, 0.3168], ["H", "4e", 0.0282, 0.6718, 0.0572], ["H", "4e", 0.2367, 0.5126, 0.3777], ["H", "4e", 0.4655, 0.1785, 0.5672], ["Se", "4e", 0.2142, 0.151, 0.8254], ["Se", "4e", 0.3001, 0.6525, 0.3163], ["O", "4e", 0.0713, 0.1116, 0.6111], ["O", "4e", 0.0929, 0.7076, 0.1833], ["O", "4e", 0.1405, 0.5644, 0.384], ["O", "4e", 0.3708, 0.0691, 0.8993], ["O", "4e", 0.4058, 0.2139, 0.6872], ["O", "4e", 0.4356, 0.6129, 0.1102]], "relaxed_in": "r²SCAN+rVV10", "starting_structure": "a calculated one from the Materials Project"}, "ground_state": {"method": "r²SCAN+rVV10", "program": "dft", "energy_above_hull_meV_per_atom": 0, "magnetic_order": "none"}, "notes_on_the_results": {"notes": ["Where the asymmetry is near 1, Vzz's sign and axis say little."]}, "run_times": {"this_property": ["r²SCAN+rVV10 single point with electric field gradients (48 atoms, 72 k-points): 22 s on 16 vCPUs (AMD EPYC)."]}}